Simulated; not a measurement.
{"series": "Wet etching of SiF₃–N(SiH₃)₂, with 3 further water molecules", "what_changes": "the etchant", "about": "These values are gathered from the members' own records, and the series may have further members that aren't given here. A pair of members is compared in the methods that have both. The methods disagree on it if two put it in opposite orders, each by more than any stated margin, and it's otherwise too close to tell if one is within that margin. Signs are counted likewise. A percentage is null where the mean size is within the margin. Agreement between methods doesn't show that they're right.", "quantities": [{"quantity": "the free-energy barrier at 25 °C, in kJ/mol, as the largest rise from the separate reactants, their complex or an intermediate", "methods_and_checks": ["Each cluster is a free molecule, whose name gives the bond that breaks after a dash, or as atoms 1 and 2 of its SMILES, and one step's rate isn't a film's etch rate. The functionals' values are def2-TZVPD single points by PySCF 2.15.1, in SMD water unless another continuum is named, on B3LYP-D4's structures, which a learned potential proposed, and with B3LYP-D4's vibrations. Any CCSD(T) is Psi4 1.11's DLPNO, with MP2's correction to the basis limit and ωB97M-V's solvation. The separate reactants are the cluster alone, and the etchant with its waters, each at 1 mol/L but for water, which is pure. Every method's barrier is along the path whose top is the lowest found by ωB97M-V, though it may start from a minimum beside that path, and every method's highest free energy is on that same path, which needn't be the lowest by the other methods. These calculations missed their check against measurements. ωB97M-V's barriers are 13 kJ/mol (17%) off on average for molecules in water, and order 49 of 53 clearly different pairs rightly, but its differences are about as far off as the measured ones are large. Against films' etch rates it's 27 kJ/mol (30%) off for Si, Ge and their compounds, and 44 (54%) too low for metals' oxides. It orders only 24 of 35 clear pairs of films rightly, and wrongly makes nitride faster than silica in dilute HF, and Ge slower than Si in H₂O₂.", {"for": ["OH⁻", "H₃O⁺ (hydrolysis)", "water, helped by HF", "water, helped by H₃PO₄", "water, helped by H₂SO₄", "water, helped by NH₃", "water, helped by NH₄⁺", "water, helped by ethylenediamine", "OH⁻ with N(CH₃)₄⁺", "water, helped by acetic acid"], "about": "Water's own path also runs in such a bath, so a barrier above water's doesn't mean that this etchant slows the step."}, {"for": ["two HF", "HF with H₃O⁺", "F⁻ with NH₄⁺", "HF₂⁻ with NH₄⁺", "HF with HCl", "HF with acetic acid", "HF with H₃PO₄", "H₃PO₄ with H₃O⁺", "H₂SO₄", "water, helped by H₂SO₄", "HCl", "OH⁻ with N(CH₃)₄⁺"], "about": "The etchant's parts start together, and the cost of bringing them together from a dilute bath is left out."}], "members": [{"member": "water", "note": "Associative.", "ωB97M-V": 31.1, "PBE0-D3(BJ)": 36.0, "r²SCAN-D4": 33.0, "LC-ωPBE-D3(BJ)": 32.8, "CCSD(T)": 45.9, "ωB97M-V in C-PCM": 42.5}, {"member": "OH⁻", "note": "Associative.", "ωB97M-V": 85.3, "PBE0-D3(BJ)": 82.1, "r²SCAN-D4": 71.2, "LC-ωPBE-D3(BJ)": 79.2, "CCSD(T)": 93.8, "ωB97M-V in C-PCM": 84.9}, {"member": "H₃O⁺ (hydrolysis)", "note": "Associative.", "ωB97M-V": 70.7, "PBE0-D3(BJ)": 66.2, "r²SCAN-D4": 58.8, "LC-ωPBE-D3(BJ)": 65.4, "CCSD(T)": 84.6, "ωB97M-V in C-PCM": 87.1}, {"member": "HF", "note": "Associative.", "ωB97M-V": 34.0, "PBE0-D3(BJ)": 37.6, "r²SCAN-D4": 30.6, "LC-ωPBE-D3(BJ)": 35.6, "CCSD(T)": 46.1, "ωB97M-V in C-PCM": 44.6}, {"member": "F⁻", "note": "Associative.", "ωB97M-V": 61.0, "PBE0-D3(BJ)": 55.0, "r²SCAN-D4": 42.3, "LC-ωPBE-D3(BJ)": 54.9, "CCSD(T)": 76.4, "ωB97M-V in C-PCM": 60.2}, {"member": "HF₂⁻", "note": "Associative. Its record lists a doubt.", "ωB97M-V": 35.3, "PBE0-D3(BJ)": 42.1, "r²SCAN-D4": 31.7, "LC-ωPBE-D3(BJ)": 43.2, "CCSD(T)": 43.5, "ωB97M-V in C-PCM": 36.7}, {"member": "two HF", "note": "Associative. Its zero leaves out the coming together of HF and HF from a dilute bath, whose free energy is +4 kJ/mol by ωB97M-V at 1 mol/L, from three waters round each.", "ωB97M-V": 39.4, "PBE0-D3(BJ)": 44.0, "r²SCAN-D4": 32.8, "LC-ωPBE-D3(BJ)": 42.6, "ωB97M-V in C-PCM": 51.4}, {"member": "H₂F₃⁻", "note": "Associative. Its record lists a doubt.", "ωB97M-V": 26.2, "PBE0-D3(BJ)": 39.7, "r²SCAN-D4": 27.8, "LC-ωPBE-D3(BJ)": 36.6, "ωB97M-V in C-PCM": 33.9}, {"member": "HF with H₃O⁺", "note": "Associative. Its zero leaves out the coming together of HF and H₃O⁺ from a dilute bath, whose free energy is +21 kJ/mol by ωB97M-V at 1 mol/L, from three waters round each.", "ωB97M-V": 44.9, "PBE0-D3(BJ)": 53.9, "r²SCAN-D4": 47.1, "LC-ωPBE-D3(BJ)": 50.5, "CCSD(T)": 53.8, "ωB97M-V in C-PCM": 63.2}, {"member": "F⁻ with NH₄⁺", "note": "Associative. Its zero leaves out the coming together of F⁻ and NH₄⁺ from a dilute bath, whose free energy is −6 kJ/mol by ωB97M-V at 1 mol/L, from three waters round each.", "ωB97M-V": 39.4, "PBE0-D3(BJ)": 38.6, "r²SCAN-D4": 34.5, "LC-ωPBE-D3(BJ)": 40.8, "ωB97M-V in C-PCM": 40.3}, {"member": "HF₂⁻ with NH₄⁺", "note": "Associative. Its zero leaves out the coming together of HF₂⁻ and NH₄⁺ from a dilute bath, whose free energy is +11 kJ/mol by ωB97M-V at 1 mol/L, from three waters round each. Its record lists a doubt.", "ωB97M-V": 28.6, "PBE0-D3(BJ)": 36.5, "r²SCAN-D4": 28.8, "LC-ωPBE-D3(BJ)": 33.0, "ωB97M-V in C-PCM": 35.2}, {"member": "HF with HCl", "note": "Associative. Its zero leaves out the coming together of Cl⁻, H₃O⁺ and HF from a dilute bath, whose free energy is +45 kJ/mol by ωB97M-V at 1 mol/L, from three waters round each.", "ωB97M-V": 40.2, "PBE0-D3(BJ)": 49.0, "r²SCAN-D4": 41.0, "LC-ωPBE-D3(BJ)": 45.9, "ωB97M-V in C-PCM": 54.0}, {"member": "HF with acetic acid", "note": "Associative. Its zero leaves out the coming together of C₂H₄O₂ and HF from a dilute bath, whose free energy is +5 kJ/mol by ωB97M-V at 1 mol/L, from three waters round each. Its record lists a doubt.", "ωB97M-V": 30.5, "PBE0-D3(BJ)": 34.1, "r²SCAN-D4": 26.4, "LC-ωPBE-D3(BJ)": 30.0, "ωB97M-V in C-PCM": 40.1}, {"member": "HF with H₃PO₄", "note": "Associative. Its zero leaves out the coming together of HF and H₃PO₄ from a dilute bath, whose free energy is +3 kJ/mol by ωB97M-V at 1 mol/L, from three waters round each. Its record lists a doubt.", "PBE0-D3(BJ)": 36.3, "r²SCAN-D4": 30.4, "LC-ωPBE-D3(BJ)": 33.5, "ωB97M-V in C-PCM": 43.0}, {"member": "water, helped by HF", "note": "Associative. Its record lists a doubt.", "PBE0-D3(BJ)": 66.6, "r²SCAN-D4": 69.5, "LC-ωPBE-D3(BJ)": 71.7, "ωB97M-V in C-PCM": 69.9}, {"member": "H₃PO₄", "note": "Associative.", "ωB97M-V": 44.0, "PBE0-D3(BJ)": 37.8, "r²SCAN-D4": 32.6, "LC-ωPBE-D3(BJ)": 36.0, "CCSD(T)": 60.4, "ωB97M-V in C-PCM": 47.8}, {"member": "H₂PO₄⁻", "note": "Associative. Its record lists a doubt.", "ωB97M-V": 34.1, "PBE0-D3(BJ)": 40.5, "r²SCAN-D4": 35.8, "LC-ωPBE-D3(BJ)": 35.3}, {"member": "H₃PO₄ with H₃O⁺", "note": "Associative. Its zero leaves out the coming together of H₃PO₄ and H₃O⁺ from a dilute bath, whose free energy is +10 kJ/mol by ωB97M-V at 1 mol/L, from three waters round each.", "ωB97M-V": 49.3, "PBE0-D3(BJ)": 48.7, "r²SCAN-D4": 46.6, "LC-ωPBE-D3(BJ)": 49.0, "ωB97M-V in C-PCM": 64.5}, {"member": "water, helped by H₃PO₄", "note": "Associative. Its record lists a doubt.", "ωB97M-V": 40.0, "r²SCAN-D4": 36.5, "LC-ωPBE-D3(BJ)": 38.3, "ωB97M-V in C-PCM": 45.3}, {"member": "H₂SO₄", "note": "Associative. Its zero leaves out the coming together of HSO₄⁻ and H₃O⁺ from a dilute bath, whose free energy is +21 kJ/mol by ωB97M-V at 1 mol/L, from three waters round each.", "ωB97M-V": 51.4, "PBE0-D3(BJ)": 53.7, "r²SCAN-D4": 51.0, "LC-ωPBE-D3(BJ)": 52.4, "ωB97M-V in C-PCM": 50.7}, {"member": "water, helped by H₂SO₄", "note": "Associative. Its zero leaves out the coming together of HSO₄⁻ and H₃O⁺ from a dilute bath, whose free energy is +13 kJ/mol by ωB97M-V at 1 mol/L, from three waters round each.", "ωB97M-V": 47.5, "PBE0-D3(BJ)": 54.2, "r²SCAN-D4": 45.1, "LC-ωPBE-D3(BJ)": 45.8, "ωB97M-V in C-PCM": 53.9}, {"member": "HCl", "note": "Associative. Its zero leaves out the coming together of Cl⁻ and H₃O⁺ from a dilute bath, whose free energy is +22 kJ/mol by ωB97M-V at 1 mol/L, from three waters round each.", "ωB97M-V": 53.8, "PBE0-D3(BJ)": 57.7, "r²SCAN-D4": 51.9, "LC-ωPBE-D3(BJ)": 48.9, "CCSD(T)": 62.3, "ωB97M-V in C-PCM": 65.4}, {"member": "water, helped by NH₃", "note": "Associative.", "ωB97M-V": 58.1, "PBE0-D3(BJ)": 50.1, "r²SCAN-D4": 45.9, "LC-ωPBE-D3(BJ)": 54.3, "ωB97M-V in C-PCM": 56.2}, {"member": "water, helped by NH₄⁺", "note": "Associative.", "ωB97M-V": 48.4, "PBE0-D3(BJ)": 48.9, "r²SCAN-D4": 40.7, "LC-ωPBE-D3(BJ)": 50.8, "ωB97M-V in C-PCM": 61.4}, {"member": "water, helped by ethylenediamine", "note": "Associative.", "ωB97M-V": 46.9, "PBE0-D3(BJ)": 43.7, "r²SCAN-D4": 39.7, "ωB97M-V in C-PCM": 48.1}, {"member": "OH⁻ with N(CH₃)₄⁺", "note": "Associative. Its zero leaves out the coming together of C₄H₁₂N⁺ and OH⁻ from a dilute bath, whose free energy is +6 kJ/mol by ωB97M-V at 1 mol/L, from three waters round each.", "ωB97M-V": 86.2, "PBE0-D3(BJ)": 76.9, "r²SCAN-D4": 70.6, "LC-ωPBE-D3(BJ)": 82.9, "ωB97M-V in C-PCM": 87.9}, {"member": "NH₂O⁻", "note": "Associative.", "ωB97M-V": 42.8, "PBE0-D3(BJ)": 50.4, "r²SCAN-D4": 41.4, "LC-ωPBE-D3(BJ)": 46.3, "ωB97M-V in C-PCM": 54.7}, {"member": "NH₂OH, by its O", "note": "Associative.", "ωB97M-V": 58.3, "PBE0-D3(BJ)": 62.0, "LC-ωPBE-D3(BJ)": 65.5, "ωB97M-V in C-PCM": 57.8}, {"member": "HO₂⁻, keeping its O–O bond", "note": "Associative.", "ωB97M-V": 78.9, "PBE0-D3(BJ)": 73.7, "r²SCAN-D4": 61.5, "LC-ωPBE-D3(BJ)": 73.1, "ωB97M-V in C-PCM": 78.9}, {"member": "H₂O₂, keeping its O–O bond", "note": "Associative.", "ωB97M-V": 49.9, "PBE0-D3(BJ)": 54.9, "LC-ωPBE-D3(BJ)": 49.5, "ωB97M-V in C-PCM": 68.0}, {"member": "acetic acid", "note": "Associative. Its record lists a doubt.", "ωB97M-V": 47.1, "PBE0-D3(BJ)": 44.0, "r²SCAN-D4": 35.5, "ωB97M-V in C-PCM": 55.7}, {"member": "water, helped by acetic acid", "note": "Associative.", "ωB97M-V": 41.2, "PBE0-D3(BJ)": 46.7, "r²SCAN-D4": 40.3, "LC-ωPBE-D3(BJ)": 46.7, "ωB97M-V in C-PCM": 45.7}]}, {"quantity": "the path's highest free energy above the separate reactants at 25 °C, in kJ/mol", "methods_and_checks": ["Each cluster is a free molecule, whose name gives the bond that breaks after a dash, or as atoms 1 and 2 of its SMILES, and one step's rate isn't a film's etch rate. The functionals' values are def2-TZVPD single points by PySCF 2.15.1, in SMD water unless another continuum is named, on B3LYP-D4's structures, which a learned potential proposed, and with B3LYP-D4's vibrations. Any CCSD(T) is Psi4 1.11's DLPNO, with MP2's correction to the basis limit and ωB97M-V's solvation. The separate reactants are the cluster alone, and the etchant with its waters, each at 1 mol/L but for water, which is pure. Every method's barrier is along the path whose top is the lowest found by ωB97M-V, though it may start from a minimum beside that path, and every method's highest free energy is on that same path, which needn't be the lowest by the other methods. These calculations missed their check against measurements. ωB97M-V's barriers are 13 kJ/mol (17%) off on average for molecules in water, and order 49 of 53 clearly different pairs rightly, but its differences are about as far off as the measured ones are large. Against films' etch rates it's 27 kJ/mol (30%) off for Si, Ge and their compounds, and 44 (54%) too low for metals' oxides. It orders only 24 of 35 clear pairs of films rightly, and wrongly makes nitride faster than silica in dilute HF, and Ge slower than Si in H₂O₂.", {"for": ["OH⁻", "H₃O⁺ (hydrolysis)", "water, helped by HF", "water, helped by H₃PO₄", "water, helped by H₂SO₄", "water, helped by NH₃", "water, helped by NH₄⁺", "water, helped by ethylenediamine", "OH⁻ with N(CH₃)₄⁺", "water, helped by acetic acid"], "about": "Water's own path also runs in such a bath, so a barrier above water's doesn't mean that this etchant slows the step."}, {"for": ["two HF", "HF with H₃O⁺", "F⁻ with NH₄⁺", "HF₂⁻ with NH₄⁺", "HF with HCl", "HF with acetic acid", "HF with H₃PO₄", "H₃PO₄ with H₃O⁺", "H₂SO₄", "water, helped by H₂SO₄", "HCl", "OH⁻ with N(CH₃)₄⁺"], "about": "The etchant's parts start together, and the cost of bringing them together from a dilute bath is left out."}], "members": [{"member": "water", "ωB97M-V": 31.1, "PBE0-D3(BJ)": 36.0, "r²SCAN-D4": 33.0, "LC-ωPBE-D3(BJ)": 32.8, "CCSD(T)": 45.9, "ωB97M-V in C-PCM": 42.5}, {"member": "OH⁻", "ωB97M-V": 33.8, "PBE0-D3(BJ)": 35.5, "r²SCAN-D4": 31.9, "LC-ωPBE-D3(BJ)": 36.1, "CCSD(T)": 37.8, "ωB97M-V in C-PCM": 42.4}, {"member": "H₃O⁺ (hydrolysis)", "ωB97M-V": 70.7, "PBE0-D3(BJ)": 66.2, "r²SCAN-D4": 58.8, "LC-ωPBE-D3(BJ)": 65.4, "CCSD(T)": 84.6, "ωB97M-V in C-PCM": 87.1}, {"member": "HF", "ωB97M-V": 34.0, "PBE0-D3(BJ)": 37.6, "r²SCAN-D4": 30.6, "LC-ωPBE-D3(BJ)": 35.6, "CCSD(T)": 46.1, "ωB97M-V in C-PCM": 44.6}, {"member": "F⁻", "ωB97M-V": 32.2, "PBE0-D3(BJ)": 36.4, "r²SCAN-D4": 29.6, "LC-ωPBE-D3(BJ)": 35.2, "CCSD(T)": 51.6, "ωB97M-V in C-PCM": 38.9}, {"member": "HF₂⁻", "ωB97M-V": 35.3, "PBE0-D3(BJ)": 42.1, "r²SCAN-D4": 31.7, "LC-ωPBE-D3(BJ)": 43.2, "CCSD(T)": 43.5, "ωB97M-V in C-PCM": 36.7}, {"member": "two HF", "ωB97M-V": 39.4, "PBE0-D3(BJ)": 44.0, "r²SCAN-D4": 32.8, "LC-ωPBE-D3(BJ)": 42.6, "ωB97M-V in C-PCM": 51.4}, {"member": "H₂F₃⁻", "ωB97M-V": 26.2, "PBE0-D3(BJ)": 39.7, "r²SCAN-D4": 27.8, "LC-ωPBE-D3(BJ)": 36.6, "ωB97M-V in C-PCM": 33.9}, {"member": "HF with H₃O⁺", "ωB97M-V": 44.9, "PBE0-D3(BJ)": 53.9, "r²SCAN-D4": 47.1, "LC-ωPBE-D3(BJ)": 50.5, "CCSD(T)": 53.8, "ωB97M-V in C-PCM": 63.2}, {"member": "F⁻ with NH₄⁺", "ωB97M-V": 38.2, "PBE0-D3(BJ)": 38.3, "r²SCAN-D4": 34.5, "LC-ωPBE-D3(BJ)": 40.8, "ωB97M-V in C-PCM": 39.0}, {"member": "HF₂⁻ with NH₄⁺", "ωB97M-V": 28.6, "PBE0-D3(BJ)": 36.5, "r²SCAN-D4": 28.8, "LC-ωPBE-D3(BJ)": 33.0, "ωB97M-V in C-PCM": 35.2}, {"member": "HF with HCl", "ωB97M-V": 40.2, "PBE0-D3(BJ)": 49.0, "r²SCAN-D4": 41.0, "LC-ωPBE-D3(BJ)": 45.9, "ωB97M-V in C-PCM": 54.0}, {"member": "HF with acetic acid", "ωB97M-V": 27.7, "PBE0-D3(BJ)": 34.1, "r²SCAN-D4": 26.4, "LC-ωPBE-D3(BJ)": 30.0, "ωB97M-V in C-PCM": 40.1}, {"member": "HF with H₃PO₄", "PBE0-D3(BJ)": 36.3, "r²SCAN-D4": 30.4, "LC-ωPBE-D3(BJ)": 33.5, "ωB97M-V in C-PCM": 43.0}, {"member": "water, helped by HF", "ωB97M-V": 38.9, "PBE0-D3(BJ)": 49.6, "r²SCAN-D4": 39.1, "LC-ωPBE-D3(BJ)": 42.3, "ωB97M-V in C-PCM": 47.0}, {"member": "H₃PO₄", "ωB97M-V": 44.0, "PBE0-D3(BJ)": 37.8, "r²SCAN-D4": 32.6, "LC-ωPBE-D3(BJ)": 36.0, "CCSD(T)": 60.4, "ωB97M-V in C-PCM": 47.8}, {"member": "H₂PO₄⁻", "ωB97M-V": 34.1, "PBE0-D3(BJ)": 40.5, "r²SCAN-D4": 34.7, "LC-ωPBE-D3(BJ)": 35.3}, {"member": "H₃PO₄ with H₃O⁺", "ωB97M-V": 49.3, "PBE0-D3(BJ)": 48.7, "r²SCAN-D4": 46.6, "LC-ωPBE-D3(BJ)": 49.0, "ωB97M-V in C-PCM": 64.5}, {"member": "water, helped by H₃PO₄", "ωB97M-V": 40.0, "r²SCAN-D4": 36.5, "LC-ωPBE-D3(BJ)": 37.8, "ωB97M-V in C-PCM": 45.3}, {"member": "H₂SO₄", "ωB97M-V": 51.4, "PBE0-D3(BJ)": 53.7, "r²SCAN-D4": 51.0, "LC-ωPBE-D3(BJ)": 52.4, "ωB97M-V in C-PCM": 50.7}, {"member": "water, helped by H₂SO₄", "ωB97M-V": 47.5, "PBE0-D3(BJ)": 54.2, "r²SCAN-D4": 45.1, "LC-ωPBE-D3(BJ)": 45.1, "ωB97M-V in C-PCM": 53.9}, {"member": "HCl", "ωB97M-V": 53.8, "PBE0-D3(BJ)": 57.7, "r²SCAN-D4": 51.9, "LC-ωPBE-D3(BJ)": 48.9, "CCSD(T)": 62.3, "ωB97M-V in C-PCM": 65.4}, {"member": "water, helped by NH₃", "ωB97M-V": 33.0, "PBE0-D3(BJ)": 36.9, "r²SCAN-D4": 30.9, "LC-ωPBE-D3(BJ)": 36.3, "ωB97M-V in C-PCM": 37.3}, {"member": "water, helped by NH₄⁺", "ωB97M-V": 48.4, "PBE0-D3(BJ)": 48.9, "r²SCAN-D4": 40.7, "LC-ωPBE-D3(BJ)": 50.8, "ωB97M-V in C-PCM": 61.4}, {"member": "water, helped by ethylenediamine", "ωB97M-V": 27.0, "r²SCAN-D4": 26.8, "LC-ωPBE-D3(BJ)": 30.4, "ωB97M-V in C-PCM": 29.6}, {"member": "OH⁻ with N(CH₃)₄⁺", "ωB97M-V": 27.4, "PBE0-D3(BJ)": 30.9, "r²SCAN-D4": 28.2, "LC-ωPBE-D3(BJ)": 30.7, "ωB97M-V in C-PCM": 31.2}, {"member": "NH₂O⁻", "ωB97M-V": 39.1, "PBE0-D3(BJ)": 39.3, "r²SCAN-D4": 37.8, "ωB97M-V in C-PCM": 44.4}, {"member": "NH₂OH, by its O", "ωB97M-V": 37.8, "PBE0-D3(BJ)": 44.1, "r²SCAN-D4": 37.8, "LC-ωPBE-D3(BJ)": 42.3, "ωB97M-V in C-PCM": 42.0}, {"member": "HO₂⁻, keeping its O–O bond", "ωB97M-V": 34.2, "PBE0-D3(BJ)": 39.1, "r²SCAN-D4": 33.6, "LC-ωPBE-D3(BJ)": 39.5, "ωB97M-V in C-PCM": 38.2}, {"member": "H₂O₂, keeping its O–O bond", "ωB97M-V": 49.9, "PBE0-D3(BJ)": 54.9, "LC-ωPBE-D3(BJ)": 49.5, "ωB97M-V in C-PCM": 68.0}, {"member": "acetic acid", "ωB97M-V": 47.1, "PBE0-D3(BJ)": 44.0, "r²SCAN-D4": 35.5, "ωB97M-V in C-PCM": 55.7}, {"member": "water, helped by acetic acid", "ωB97M-V": 41.2, "PBE0-D3(BJ)": 46.7, "r²SCAN-D4": 40.3, "LC-ωPBE-D3(BJ)": 46.7, "ωB97M-V in C-PCM": 45.7}]}, {"quantity": "the free energy of the whole reaction with the neutral reagent, between separate molecules with no explicit water at 25 °C, in kJ/mol", "methods_and_checks": ["Each cluster is a free molecule, whose name gives the bond that breaks after a dash, or as atoms 1 and 2 of its SMILES, and one step's rate isn't a film's etch rate. The functionals' values are def2-TZVPD single points by PySCF 2.15.1, in SMD water unless another continuum is named, on B3LYP-D4's structures, which a learned potential proposed, and with B3LYP-D4's vibrations. Any CCSD(T) is Psi4 1.11's DLPNO, with MP2's correction to the basis limit and ωB97M-V's solvation. The separate reactants are the cluster alone, and the etchant with its waters, each at 1 mol/L but for water, which is pure.", "Against eight measured equilibria, ωB97M-V's net reactions are 28 kJ/mol (109%) too favourable for the four in which HF replaces a borate's OH, and 6 (47%) off on average for the rest.", {"for": ["HF"], "about": "Against the NBS tables (Wagman et al., J. Phys. Chem. Ref. Data 11, Suppl. 2, 1982), ωB97M-V in SMD hydrates a lone HF 14 kJ/mol (43%) too weakly, and a water 4 kJ/mol (16%) too strongly, which by itself makes the side with HF too high."}], "members": [{"member": "water", "ωB97M-V": -38.2, "PBE0-D3(BJ)": -36.5, "r²SCAN-D4": -42.2, "LC-ωPBE-D3(BJ)": -33.6, "CCSD(T)": -39.1, "ωB97M-V in C-PCM": -42.2}, {"member": "HF", "ωB97M-V": -50.0, "PBE0-D3(BJ)": -47.3, "r²SCAN-D4": -57.0, "LC-ωPBE-D3(BJ)": -43.2, "CCSD(T)": -53.4, "ωB97M-V in C-PCM": -51.4}, {"member": "H₃PO₄", "ωB97M-V": -13.8, "PBE0-D3(BJ)": -12.5, "r²SCAN-D4": -17.3, "LC-ωPBE-D3(BJ)": -10.6, "CCSD(T)": -16.5, "ωB97M-V in C-PCM": -17.0}, {"member": "H₂SO₄", "ωB97M-V": 11.4, "PBE0-D3(BJ)": 13.3, "r²SCAN-D4": 6.9, "LC-ωPBE-D3(BJ)": 15.6, "CCSD(T)": 9.1, "ωB97M-V in C-PCM": 6.0}, {"member": "HCl", "ωB97M-V": -6.5, "PBE0-D3(BJ)": -8.5, "r²SCAN-D4": -10.4, "LC-ωPBE-D3(BJ)": -3.0, "CCSD(T)": -6.7, "ωB97M-V in C-PCM": -5.1}, {"member": "NH₂OH, by its O", "ωB97M-V": -20.2, "PBE0-D3(BJ)": -16.4, "r²SCAN-D4": -24.9, "LC-ωPBE-D3(BJ)": -12.8, "CCSD(T)": -22.2, "ωB97M-V in C-PCM": -21.6}, {"member": "H₂O₂, keeping its O–O bond", "ωB97M-V": 2.9, "PBE0-D3(BJ)": 6.2, "r²SCAN-D4": -3.1, "LC-ωPBE-D3(BJ)": 10.9, "CCSD(T)": 0.7, "ωB97M-V in C-PCM": -1.8}, {"member": "acetic acid", "ωB97M-V": 1.6, "PBE0-D3(BJ)": 5.4, "r²SCAN-D4": -1.6, "LC-ωPBE-D3(BJ)": 8.2, "CCSD(T)": -0.8, "ωB97M-V in C-PCM": -2.3}], "agreement": {"margin": 4.0, "all methods": {"on_each_member's_sign": {"agree": 5, "disagree": 0, "too_close_to_tell": 3}, "on_each_pair's_order": {"agree": 23, "disagree": 0, "too_close_to_tell": 5}}, "PBE0-D3(BJ) against ωB97M-V": {"on_each_member's_sign": {"agree": 6, "disagree": 0, "too_close_to_tell": 2}, "on_each_pair's_order": {"agree": 25, "disagree": 0, "too_close_to_tell": 3}, "mean_difference": 2.06, "mean_absolute_difference_as_percent_of_the_mean_size": 14.2, "mean_absolute_difference_in_changes_between_members_as_percent_of_their_mean_size": 8.3}, "r²SCAN-D4 against ωB97M-V": {"on_each_member's_sign": {"agree": 6, "disagree": 0, "too_close_to_tell": 2}, "on_each_pair's_order": {"agree": 27, "disagree": 0, "too_close_to_tell": 1}, "mean_difference": -4.6, "mean_absolute_difference_as_percent_of_the_mean_size": 25.4, "mean_absolute_difference_in_changes_between_members_as_percent_of_their_mean_size": 5.9}, "LC-ωPBE-D3(BJ) against ωB97M-V": {"on_each_member's_sign": {"agree": 5, "disagree": 0, "too_close_to_tell": 3}, "on_each_pair's_order": {"agree": 26, "disagree": 0, "too_close_to_tell": 2}, "mean_difference": 5.54, "mean_absolute_difference_as_percent_of_the_mean_size": 30.6, "mean_absolute_difference_in_changes_between_members_as_percent_of_their_mean_size": 8.9}, "CCSD(T) against ωB97M-V": {"on_each_member's_sign": {"agree": 6, "disagree": 0, "too_close_to_tell": 2}, "on_each_pair's_order": {"agree": 27, "disagree": 0, "too_close_to_tell": 1}, "mean_difference": -2.01, "mean_absolute_difference_as_percent_of_the_mean_size": 11.1, "mean_absolute_difference_in_changes_between_members_as_percent_of_their_mean_size": 4.6}, "ωB97M-V in C-PCM against ωB97M-V": {"on_each_member's_sign": {"agree": 6, "disagree": 0, "too_close_to_tell": 2}, "on_each_pair's_order": {"agree": 25, "disagree": 0, "too_close_to_tell": 3}, "mean_difference": -2.83, "mean_absolute_difference_as_percent_of_the_mean_size": 17.6, "mean_absolute_difference_in_changes_between_members_as_percent_of_their_mean_size": 10.3}}}]}